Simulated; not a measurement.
{"formula": "PtCuZn2", "space_group": "P4/mmm", "property": "orbital make-up of the electronic states", "method": {"name": "r²SCAN, with Löwdin's projections of the states", "program": "our DFT code", "known_error": "In our tests on 61 crystals, our DFT code and VASP agreed within 0.05 eV on a centre and 1 point on a share nine times in ten, but another choice of orbitals often changes a share by 10 to 60% of itself, and typically moves a centre by 0.1 eV, or by 0.3 for an early metal's d and 0.7 for a metal's p."}, "notes": ["Our DFT code projects the states on free atoms' orbitals, made orthogonal by Löwdin's method, and our own script averages over energy, so counts and shares are approximate.", "A shell's centre is the mean energy of the middle 80% of its filled states, over all its element's atoms, and its marks are the means around their 10% and 90% points. Its count includes its share of the bonds, so a formally empty shell has one too.", "In our tests against measurement (in arXiv:1505.05245 and arXiv:2007.11150), r²SCAN put the d states of Zn and Cd 1.6 to 3.2 eV too high.", "Energies are from the Fermi level, and states are counted down to −12 eV, or −17 for Zn 3d. A shell may have gaps between its marks, so its centre is a mean and needn't be a level. Weight in a distant band can pull a mark far out, and the centre too.", "Densities of states are of both spins, and are converged to about 5%, except beside narrow peaks and in dips. Those at the Fermi level are averaged over about 0.1 eV, so beside a steep edge they take in its tail.", "These states are calculated without spin–orbit coupling, which would split Pt 5d."], "caution": "Some of these results are doubtful; see the notes after them.", "structure": {"cell": {"a": 3.835, "c": 3.644}, "sites": [["Pt", "1a", 0, 0, 0], ["Cu", "1c", 0.5, 0.5, 0], ["Zn", "2e", 0, 0.5, 0.5]], "relaxed_in": "r²SCAN", "starting_structure": "a calculated one from the Open Quantum Materials Database"}, "values": {"filled_shells": {"Pt 5d": {"electrons_per_atom": 9.4, "centre_eV": -3.75, "lower_mark_eV": -6.3, "upper_mark_eV": -2.0}, "Cu 3d": {"electrons_per_atom": 9.8, "centre_eV": -3.28, "lower_mark_eV": -4.7, "upper_mark_eV": -2.4}, "Zn 3d": {"electrons_per_atom": 10.0, "centre_eV": -7.81, "lower_mark_eV": -8.3, "upper_mark_eV": -7.0}}, "states_at_the_fermi_level_per_eV_per_atom": 0.33, "mean_states_per_eV_per_atom_in_ranges_from_the_fermi_level": {"−1.5 to 0 eV": 0.27, "−0.3 to 0 eV": 0.31, "0 to 0.3 eV": 0.34, "0 to 1.5 eV": 0.28}, "shares_at_the_fermi_level_percent": {"Pt 5d": 21, "Cu 3d": 10, "Zn 3d": 1, "the rest": 68}, "states_at_the_fermi_level_per_eV_per_atom_of_its_element": {"Pt 5d": 0.27, "Cu 3d": 0.13, "Zn 3d": 0.009}}, "ground_state": {"method": "r²SCAN", "program": "our DFT code", "energy_above_hull_meV_per_atom": 14, "magnetic_order": "none"}, "notes_on_the_results": {"notes": ["Within 1.5 eV of the Fermi level the density of states, per eV and atom and averaged over about 0.1 eV, is highest (0.34) at +0.10 eV. Within 1.5 eV of the Fermi level it is lowest (0.22) at the upper end of that range.", "The rest of the states lies in shells that aren't named, such as most elements' outer s, or in no orbital, as between the atoms. At the Fermi level it is so large that the named shells are a poor description. Most metals' empty p shells aren't projected on, so their neighbours' counts and shares take in part of that weight.", "The remaining notes are on the crystal's structure and ground state.", "The crystal lies 14 meV per atom above another structure of this formula, one from Alexandria in space group I4/mmm."]}, "run_times": {"this_property": ["Our DFT code, r²SCAN single point with density of states (4 atoms, 810 k-points, 5,202-point k-mesh for the density of states): 29 s on 4 vCPUs (Intel Xeon)."]}}